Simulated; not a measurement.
{"formula": "LiBa3RhO6", "space_group": "C2/c", "property": "band gap", "method": {"name": "HSE06, without phonons or spin–orbit coupling", "program": "dft", "known_error": "In our one test on a magnet of a 4d or 5d metal HSE06's gap was about 2 eV wider than the measured one, and in 44 magnetic insulators of 3d metals it missed by 0.7 eV on average."}, "notes": ["The least direct gap is taken within one spin.", "HSE06's band edges were sought on its k-mesh, at points where the ground state's bands lie at or near their edges, and where its own levels pointed to a narrower gap. So a place that symmetry doesn't fix is usually taken from those bands, and is only rough.", "Coordinates of k are in the reciprocal axes of the conventional cell.", "The remaining notes are on the crystal's structure and ground state.", "r²SCAN can choose the wrong magnetic order, or give one to a crystal that really has none."], "caution": "Some of these results are doubtful; see the notes after them.", "structure": {"cell": {"a": 9.48, "b": 10.123, "c": 7.079, "beta": 93.71}, "sites": [["Li", "4e", 0, 0.7376, 0.25], ["Ba", "4e", 0, 0.3925, 0.25], ["Ba", "8f", 0.1841, 0.0714, 0.3952], ["Rh", "4c", 0.25, 0.25, 0], ["O", "8f", 0.0794, 0.1584, 0.0552], ["O", "8f", 0.1313, 0.4054, 0.9118], ["O", "8f", 0.2207, 0.1842, 0.7305]], "relaxed_in": "r²SCAN", "starting_structure": "a guess, made by putting other elements into another crystal's structure, and relaxing or resizing it with learned potentials"}, "values": {"band_gap_eV": 1.39, "gap_type": "indirect, but nearly direct", "valence_top_at": "near k = (0.93, 0, −0.24)", "conduction_bottom_at": "zone-boundary point k = (0, 1, 0)", "least_direct_gap_eV": 1.41, "least_direct_gap_at": "zone-boundary point k = (0, 1, 0)"}, "ground_state": {"method": "r²SCAN", "program": "dft", "energy_above_hull_meV_per_atom": 0, "band_gap_eV": 0.09, "magnetic_order": "ferromagnetic", "kind_of_order_is_decided_in_this_method": false}, "notes_on_the_results": {"notes": ["At their nearest, the two edges' k-points lie 0.22 Å⁻¹ apart.", "Both edges belong to the minority spin.", "HSE06 can hold up moments and open a false gap in a compound of a 4d or 5d metal that is really a metal, as many ruthenates and molybdates are.", "The remaining notes are on the crystal's structure and ground state.", "The crystal's relaxation began in space group R-3c with 22 atoms in the primitive cell, and didn't keep that symmetry.", "The magnetic order is undecided, since the lowest states are too close to rank with confidence.", "The ground state leaves out spin–orbit coupling, which is strong on Rh, and can change or remove the moments, and with them the order and any gap."]}, "run_times": {"this_property": ["HSE06 single point with band energies (22 atoms, 3×3×3 k-mesh, bands at 7 k-points, spin-polarised): 2.8 min on 16 vCPUs (AMD EPYC)."]}}